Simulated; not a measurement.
{"formula": "C13H10Br2N2O", "space_group": "P2_12_12", "property": "spin–orbit splittings at the band edges", "method": {"name": "r²SCAN with spin–orbit coupling", "program": "dft", "known_error": "In our tests on 11 semiconductors with no atom heavier than tellurium, r²SCAN's split-off energies were typically 5% under the measured ones (in Carrier and Wei, arXiv:cond-mat/0403409), while its gaps are usually too narrow, and its spin splittings have had only one test against measurement (Sakano et al., arXiv:1205.3005)."}, "notes": ["The bands, and so the gap, were made self-consistent with spin–orbit coupling, with no atom moved.", "Coordinates of k are in the reciprocal axes of the conventional cell.", "The remaining notes are on the crystal's structure and ground state.", "In a crystal of molecules, the gap in r²SCAN+rVV10 was typically 35 to 45% narrower than by G₀W₀ in our tests."], "values": {"r²SCAN_gap_without_the_coupling_eV": 3.76, "r²SCAN_gap_with_the_coupling_eV": 3.76, "valence_top_at": "zone-boundary point k = (0, 0, 0.5)", "conduction_bottom_at": "zone-boundary point k = (0.5, 0.5, 0)", "valence_spin_splitting_meV": 0, "valence_spin_splitting_coefficient_α_eV_Å": "under 0.05", "conduction_spin_splitting_meV": 0}, "structure": {"cell": {"a": 9.323, "b": 14.696, "c": 4.527}, "sites": [["C", "2a", 0, 0, 0.2139], ["C", "4c", 0.1122, 0.2292, 0.0693], ["C", "4c", 0.1354, 0.1412, 0.1746], ["C", "4c", 0.1826, 0.6983, 0.4977], ["C", "4c", 0.1919, 0.3002, 0.1858], ["C", "4c", 0.2053, 0.7868, 0.597], ["C", "4c", 0.2394, 0.1256, 0.3907], ["H", "4c", 0.0319, 0.2414, 0.901], ["H", "4c", 0.0397, 0.068, 0.829], ["H", "4c", 0.1023, 0.6857, 0.3296], ["H", "4c", 0.1455, 0.8436, 0.5069], ["H", "4c", 0.2408, 0.5573, 0.5301], ["O", "2a", 0, 0, 0.4879], ["N", "4c", 0.0545, 0.07, 0.0521], ["Br", "4c", 0.1524, 0.4199, 0.0482]], "relaxed_in": "r²SCAN+rVV10", "starting_structure": "a measured one from the Crystallography Open Database"}, "ground_state": {"method": "r²SCAN+rVV10", "program": "dft", "energy_above_hull_meV_per_atom": 280, "magnetic_order": "none"}, "notes_on_the_results": {"notes": ["Without the coupling, neither edge is a threefold level that lies clear of the other bands, so no split-off energy is given.", "Spins at the valence edge: the band's two branches lie within 1 meV of each other. Near the zone-boundary point k = (0, 0, 0.5) they have no splitting that is linear in k, or one with a coefficient under 0.05 eV Å. The fit gives about 0.011, which is too small to be resolved here.", "Spins at the conduction edge: the band's two branches lie within 1 meV of each other. At the zone-boundary point k = (0.5, 0.5, 0) the level is fourfold, or nearly, so no one linear coefficient describes it."]}, "run_times": {"this_property": ["r²SCAN single point (56 atoms, 16 k-points): 28 s on 4 vCPUs (Intel Xeon).", "r²SCAN single point (56 atoms, 72 k-points): 11 s on 16 vCPUs (AMD EPYC).", "r²SCAN single point with band energies, 3 runs (56 atoms, 16 k-points): from 17 s (bands at 46 k-points) to 32 s (bands at 35 k-points) on 16 vCPUs, summing to 66 s.", "r²SCAN+SOC single point with band energies (56 atoms, 16 k-points, with a search for the band edges over many further k-points): 6.7 min on 16 vCPUs (Intel Xeon).", "Together these used 2.1 vCPU-hours."]}}